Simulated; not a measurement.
{"formula": "Sr2Zn2O2SeS", "space_group": "P3m1", "property": "self-trapping of a carrier as a small polaron", "of": {"carrier": "hole"}, "method": {"name": "r²SCAN supercell at one k-point, searched from several distortions in PBEsol, with the carrier's self-interaction avoided by taking its energy from an orbital of the distorted, neutral cell and its forces from a run with a twentieth of it, and corrected for the cell's size", "program": "VASP 6.6.1, with our DFT code for the permittivities, and pydefect 0.10.1 for the correction", "known_error": "In 34 cases in oxides and halides, of which only three were free holes, it agreed with measurement on whether a carrier traps itself."}, "notes": ["Only a few of the crystal's bonds and sites were distorted, so a trap elsewhere isn't ruled out.", "The remaining notes are on the crystal's structure and ground state.", "The gap in r²SCAN is typically 20 to 30% too narrow, by our tests."], "structure": {"cell": {"a": 3.968, "c": 11.684}, "sites": [["Sr", "1a", 0, 0, 0], ["Sr", "1b", "1/3", "2/3", 0.4887], ["Zn", "1c", "2/3", "1/3", 0.2643], ["Zn", "1c", "2/3", "1/3", 0.7754], ["O", "1c", "2/3", "1/3", 0.4257], ["O", "1c", "2/3", "1/3", 0.9369], ["Se", "1a", 0, 0, 0.6931], ["S", "1b", "1/3", "2/3", 0.1945]], "relaxed_in": "r²SCAN", "starting_structure": "a calculated one from the Open Quantum Materials Database"}, "values": {"trapping_energy_eV": 0.0}, "ground_state": {"method": "r²SCAN", "program": "our DFT code", "energy_above_hull_meV_per_atom": 3, "magnetic_order": "none"}, "notes_on_the_results": {"notes": ["The supercell has 56 atoms, and its images lie 10.5 Å apart. In that cell, at one mean-value k-point, away from Γ, VASP relaxed six starting distortions with PBEsol, and then with r²SCAN the two lowest that stayed localised and the likeliest that didn't. In r²SCAN, at that k-point, the undistorted cell's highest filled orbital is 70% on Se, 19% on Zn and 8% on O, counting only what lies within spheres about the atoms.", "No self-trapped hole was found. Held on and around one O (one with 3 Sr and 1 Zn neighbours), it costs 0.38 eV more than a free hole at the valence-band top, and is on the verge of spreading out. So the trapping energy is given as 0. A large polaron, wider than the cell, isn't ruled out.", "A starting distortion around a single atom was calculated for Se, O and S, and for no other element. The valence-band top is mixed with Zn's 3d levels, which r²SCAN puts too high. That favours a free hole, so a hole that would trap itself may have been missed."]}, "run_times": {"this_property": ["Our DFT code, r²SCAN single point (8 atoms, 72 k-points): 7 s on 4 vCPUs (AMD EPYC).", "Our DFT code, r²SCAN DFPT Γ-point phonons, permittivity and Born charges with their ground state (8 atoms, 144 k-points, further k-points of its own for the field's response): 40 s on 16 vCPUs (AMD EPYC).", "pydefect, finite-size charge corrections, 6 runs: 2 to 3 s each on 4 vCPUs (AMD EPYC), summing to 17 s."]}}